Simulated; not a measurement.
{"formula": "LaZrCu", "space_group": "Cmcm", "property": "orbital make-up of the electronic states", "method": {"name": "r²SCAN, with Löwdin's projections of the states", "program": "our DFT code", "known_error": "In our tests on 61 crystals, our DFT code and VASP agreed within 0.05 eV on a centre and 1 point on a share nine times in ten, but another choice of orbitals often changes a share by 10 to 60% of itself, and typically moves a centre by 0.1 eV, or by 0.3 for an early metal's d and 0.7 for a metal's p."}, "notes": ["Our DFT code projects the states on free atoms' orbitals, made orthogonal by Löwdin's method, and our own script averages over energy, so counts and shares are approximate.", "A shell's centre is the mean energy of the middle 80% of its filled states, over all its element's atoms, and its marks are the means around their 10% and 90% points. Its count includes its share of the bonds, so a formally empty shell has one too.", "Energies are from the Fermi level, and states are counted down to −12 eV, or −17 for La 5d and Zr 4d. A shell may have gaps between its marks, so its centre is a mean and needn't be a level. Weight in a distant band can pull a mark far out, and the centre too.", "Densities of states are of both spins, and are converged to about 5%, except beside narrow peaks and in dips. Those at the Fermi level are averaged over about 0.1 eV, so beside a steep edge they take in its tail.", "The rest of the states lies in shells that aren't named, such as most elements' outer s, or in no orbital, as between the atoms. Most metals' empty p shells aren't projected on, so their neighbours' counts and shares take in part of that weight.", "The d shell of La is wide enough to take in part of the neighbours' states, so its weight in the filled states and at the Fermi level can be too high.", "The f shell of La is empty in the free atom, so its count is mixed in from other states, and its weight in the filled states and at the Fermi level depends much on the projection."], "structure": {"cell": {"a": 3.468, "b": 16.193, "c": 5.056}, "sites": [["La", "4c", 0, 0.0738, 0.25], ["Zr", "4c", 0, 0.7685, 0.25], ["Cu", "4c", 0, 0.3948, 0.25]], "relaxed_in": "r²SCAN", "starting_structure": "a calculated one from the Alexandria database"}, "values": {"filled_shells": {"La 5d": {"electrons_per_atom": 2.4, "centre_eV": -1.76, "lower_mark_eV": -3.9, "upper_mark_eV": -0.3}, "La 4f": {"electrons_per_atom": 0.2, "centre_eV": -1.27, "lower_mark_eV": -3.4, "upper_mark_eV": -0.2}, "Zr 4d": {"electrons_per_atom": 3.1, "centre_eV": -1.45, "lower_mark_eV": -3.5, "upper_mark_eV": -0.3}, "Cu 3d": {"electrons_per_atom": 9.6, "centre_eV": -3.35, "lower_mark_eV": -3.6, "upper_mark_eV": -2.9}}, "states_at_the_fermi_level_per_eV_per_atom": 0.87, "mean_states_per_eV_per_atom_in_ranges_from_the_fermi_level": {"−1.5 to 0 eV": 0.94, "−0.3 to 0 eV": 0.79, "0 to 0.3 eV": 1.06, "0 to 1.5 eV": 1.09}, "shares_at_the_fermi_level_percent": {"Zr 4d": 39, "La 5d": 38, "Cu 3d": 5, "La 4f": 4, "the rest": 14}, "states_at_the_fermi_level_per_eV_per_atom_of_its_element": {"La 5d": 1.0, "La 4f": 0.11, "Zr 4d": 1.02, "Cu 3d": 0.12}}, "ground_state": {"method": "r²SCAN", "program": "our DFT code", "energy_above_hull_meV_per_atom": 87, "magnetic_order": "none"}, "notes_on_the_results": {"notes": ["Within 1.5 eV of the Fermi level the density of states, per eV and atom and averaged over about 0.1 eV, is highest (1.35) at the upper end of that range. Within 1.5 eV of the Fermi level it is lowest (0.78) at −0.25 eV."]}, "run_times": {"this_property": ["Our DFT code, r²SCAN single point with density of states (6 atoms, 847 k-points, 4,693-point k-mesh for the density of states): 28 s on 16 vCPUs (AMD EPYC)."]}}